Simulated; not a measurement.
{"formula": "LiNbO3", "space_group": "R3c", "property": "Seebeck coefficient against doping and temperature", "of": {"carriers": "electrons"}, "method": {"name": "Boltzmann equation at a constant relaxation time, on r²SCAN's bands with spin–orbit coupling", "program": "The DFT code and BoltzTraP2 26.3.1", "known_error": "In our only tests with gaps over 1 eV in r²SCAN, on three oxides and TiCoSb, whose gaps reach 2.2 eV, it fell short of all 14 measured coefficients, typically by a third."}, "notes": ["BoltzTraP2 interpolated the bands from 337 k-points that symmetry leaves distinct, and misses further points near the edges by about 1 meV.", "Each mass is that of one parabolic band with as many electrons and the same conductivity or Seebeck coefficient.", "The values without an axis are for grains of all orientations side by side.", "While one sign of carrier conducts, the coefficient depends on how the relaxation time changes with energy, and not on its length. The second set of values has scattering in proportion to the density of states, which in doped crystals missed measurements by more, nearly always falling short, and sometimes had the wrong sign.", "Doping only moves the Fermi level in the static crystal's bands, which is crude at 10²¹ per cm³. Phonon drag and polarons are left out, and whether the crystal can be so doped or so heated isn't calculated.", "The remaining notes are on the crystal's structure and ground state.", "In a wide-gap oxide of Ti, V, Nb, Ta, Mo or W, the gap in r²SCAN is typically 0 to 15% below the measured edge of absorption, by our tests."], "caution": "Some of these results are doubtful; see the notes after them.", "values": {"net_doping_per_cm3": [1e+18, 1e+19, 1e+20, 1e+21], "seebeck_coefficient_microvolt_per_K": {"300 K": [-733, -535, -340, -167], "600 K": [-820, -622, -424, -229], "900 K": [-854, -656, -457, -260]}, "seebeck_coefficient_with_scattering_by_density_of_states_microvolt_per_K": {"300 K": [-633, -436, -245, -101], "600 K": [-762, -563, -367, -186], "900 K": [-821, -623, -426, -234]}, "seebeck_coefficient_by_axis_microvolt_per_K": {"a": {"300 K": [-728, -530, -336, -161], "600 K": [-814, -616, -418, -223], "900 K": [-848, -650, -451, -253]}, "c": {"300 K": [-739, -541, -347, -173], "600 K": [-828, -629, -432, -237], "900 K": [-861, -663, -464, -266]}}, "conductivity_over_relaxation_time_1e18_per_ohm_m_s": {"300 K": [0.017, 0.17, 1.7, 16], "600 K": [0.014, 0.14, 1.4, 13], "900 K": [0.012, 0.12, 1.2, 11]}, "conductivity_over_relaxation_time_by_axis_1e18_per_ohm_m_s": {"a": {"300 K": [0.015, 0.15, 1.5, 13], "600 K": [0.011, 0.11, 1.1, 11], "900 K": [0.0093, 0.093, 0.92, 8.8]}, "c": {"300 K": [0.022, 0.22, 2.2, 20], "600 K": [0.019, 0.19, 1.9, 18], "900 K": [0.016, 0.16, 1.6, 16]}}, "fermi_level_above_the_conduction_band_bottom_eV": {"300 K": [-0.15, -0.09, -0.03, 0.05], "600 K": [-0.37, -0.25, -0.13, 0.0], "900 K": [-0.6, -0.43, -0.25, -0.06]}, "conductivity_mass_in_electron_masses": {"300 K": [1.6, 1.6, 1.6, 1.8], "600 K": [2.0, 2.0, 2.0, 2.1], "900 K": [2.4, 2.4, 2.4, 2.5]}, "seebeck_mass_in_electron_masses": {"300 K": [6.4, 6.4, 6.5, 7.1], "600 K": [6.3, 6.3, 6.3, 6.2], "900 K": [5.4, 5.4, 5.4, 5.3]}, "highest_power_factor_over_relaxation_time_1e10_W_per_m_K2_s": {"300 K": 43, "600 K": 69, "900 K": 75}, "doping_at_that_power_factor_per_cm3": {"300 K": 1e+21, "600 K": 1e+21, "900 K": 1e+21}, "seebeck_coefficient_at_that_power_factor_microvolt_per_K": {"300 K": -167, "600 K": -229, "900 K": -260}, "gap_of_these_bands_eV": 3.96}, "structure": {"cell": {"a": 5.138, "c": 13.885}, "sites": [["Li", "6a", 0, 0, 0], ["Nb", "6a", 0, 0, 0.218], ["O", "18b", 0.0448, 0.3436, 0.281]], "relaxed_in": "r²SCAN", "starting_structure": "a measured one from the Crystallography Open Database"}, "ground_state": {"method": "r²SCAN", "program": "dft", "energy_above_hull_meV_per_atom": 0, "magnetic_order": "none"}, "notes_on_the_results": {"notes": ["The bands have a gap of 3.96 eV, against a gap of 4.00 eV without spin–orbit coupling.", "Within 0.3 eV of their bottom, the conduction bands have minima at a point near k = (0.24, 0.38, 1) (6 valleys, with one spin), at a point near k = (0, 0.14, 0.18) (one valley, with one spin, 0.02 eV higher), at a point near k = (0.24, 0.38, 1) (6 valleys, with one spin, 0.06 eV higher), at Γ (one valley, 0.10 eV higher) and further off at other points. Here k is in the reciprocal axes of the conventional cell. Valleys with a barrier of under 15 meV between them count as one. Where the coupling parts the spins, a valley that is named for a point may lie beside it.", "The highest power factor is sought among the dopings of 10¹⁷ to 10²¹ per cm³ that give the coefficient the carriers' own sign, and leave the Fermi level within 0.5 eV of the gap. At 300, 600 and 900 K it is still rising at one of those limits."]}, "run_times": {"this_property": ["r²SCAN+SOC single point with band energies, 3 runs (10 atoms, 108 k-points): from 9 s (bands at 49 k-points) to 71 s (bands at 261 k-points) on 16 vCPUs (AMD EPYC), summing to 1.8 min.", "BoltzTraP2, band interpolation and Boltzmann transport (10 atoms, 24 bands, 337 irreducible k-points): 26 s on 4 vCPUs (AMD EPYC).", "BoltzTraP2, band interpolation and search for valleys (10 atoms, 24 bands, 337 irreducible k-points): 7 s on 4 vCPUs (AMD EPYC).", "Together these used 30 vCPU-minutes."]}}